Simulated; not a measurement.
{"formula": "La2Ir2In", "space_group": "P4/mbm", "property": "orbital make-up of the electronic states", "method": {"name": "r²SCAN, with Löwdin's projections of the states", "program": "our DFT code", "known_error": "In our tests on 61 crystals, our DFT code and VASP agreed within 0.05 eV on a centre and 1 point on a share nine times in ten, but another choice of orbitals often changes a share by 10 to 60% of itself, and typically moves a centre by 0.1 eV, or by 0.3 for an early metal's d and 0.7 for a metal's p."}, "notes": ["Our DFT code projects the states on free atoms' orbitals, made orthogonal by Löwdin's method, and our own script averages over energy, so counts and shares are approximate.", "A shell's centre is the mean energy of the middle 80% of its filled states, over all its element's atoms, and its marks are the means around their 10% and 90% points. Its count includes its share of the bonds, so a formally empty shell has one too.", "Energies are from the Fermi level, and states are counted down to −12 eV, or −17 for La 5d, In 5s and In 5p. A shell may have gaps between its marks, so its centre is a mean and needn't be a level. Weight in a distant band can pull a mark far out, and the centre too.", "Densities of states are of both spins, and are converged to about 5%, except beside narrow peaks and in dips. Those at the Fermi level are averaged over about 0.1 eV, so beside a steep edge they take in its tail.", "The rest of the states lies in shells that aren't named, such as most elements' outer s, or in no orbital, as between the atoms. Most metals' empty p shells aren't projected on, so their neighbours' counts and shares take in part of that weight.", "The d shell of La is wide enough to take in part of the neighbours' states, so its weight in the filled states and at the Fermi level can be too high.", "The f shell of La is empty in the free atom, so its count is mixed in from other states, and its weight in the filled states and at the Fermi level depends much on the projection.", "These states are calculated without spin–orbit coupling, which would split In 5p and Ir 5d."], "caution": "The crystal's structure or ground state is in some doubt; see the notes after the results.", "values": {"filled_shells": {"La 5d": {"electrons_per_atom": 2.2, "centre_eV": -2.64, "lower_mark_eV": -5.2, "upper_mark_eV": -0.5}, "La 4f": {"electrons_per_atom": 0.2, "centre_eV": -1.67, "lower_mark_eV": -3.3, "upper_mark_eV": -0.4}, "Ir 5d": {"electrons_per_atom": 8.1, "centre_eV": -2.21, "lower_mark_eV": -3.5, "upper_mark_eV": -0.8}, "In 5s": {"electrons_per_atom": 1.2, "centre_eV": -5.68, "lower_mark_eV": -6.6, "upper_mark_eV": -2.0}, "In 5p": {"electrons_per_atom": 2.0, "centre_eV": -2.38, "lower_mark_eV": -7.7, "upper_mark_eV": -0.5}}, "states_at_the_fermi_level_per_eV_per_atom": 0.45, "mean_states_per_eV_per_atom_in_ranges_from_the_fermi_level": {"−1.5 to 0 eV": 0.97, "−0.3 to 0 eV": 0.5, "0 to 0.3 eV": 0.49, "0 to 1.5 eV": 0.7}, "shares_at_the_fermi_level_percent": {"Ir 5d": 33, "La 5d": 33, "In 5p": 15, "La 4f": 5, "In 5s": 3, "the rest": 12}, "states_at_the_fermi_level_per_eV_per_atom_of_its_element": {"La 5d": 0.37, "La 4f": 0.053, "Ir 5d": 0.38, "In 5s": 0.061, "In 5p": 0.33}}, "structure": {"cell": {"a": 7.638, "c": 4.083}, "sites": [["La", "4g", 0.1786, 0.6786, 0], ["Ir", "4h", 0.3754, 0.8754, 0.5], ["In", "2b", 0, 0, 0.5]], "relaxed_in": "r²SCAN", "starting_structure": "a calculated one from the Alexandria database"}, "ground_state": {"method": "r²SCAN", "program": "our DFT code", "energy_above_hull_meV_per_atom": 77, "magnetic_order": "none"}, "notes_on_the_results": {"notes": ["Within 1.5 eV of the Fermi level the density of states, per eV and atom and averaged over about 0.1 eV, is highest (2.14) at −1.15 eV. It stays above half of that from −1.33 to −0.98 eV. Within 1.5 eV of the Fermi level it is lowest (0.44) at −0.05 eV.", "The remaining notes are on the crystal's structure and ground state.", "Another structure of this formula, one from Alexandria in space group C2/c, lies 76 meV per atom below the crystal."]}, "run_times": {"this_property": ["Our DFT code, r²SCAN single point with density of states (10 atoms, 225 k-points, 1,296-point k-mesh for the density of states): 33 s on 16 vCPUs (Intel Xeon)."]}}